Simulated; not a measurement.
{"material": "amorphous Al₂O₃ on monolayer WS₂", "family": "amorphous insulators on monolayer channels", "design": {"channel": "WS2", "host": "Al", "guest": null, "share": 0.3, "nitrogen": 0}, "what": "one periodic stack of amorphous Al₂O₃ and monolayer WS₂, with two interfaces", "formula": "Al54W12H8O85S24", "method": "A stack is periodic, with one perfect trigonal prismatic sheet of 12 formula units between the two faces of a film of the insulator. The film was melted and quenched alone by the learned potential PET-MAD, with every mass set to 25 u, and four hydrogens on each face, which extra anions balance (two H₂O in an oxide). Restraints kept it within 21 Å, the anions apart, and each hydrogen on an anion near its face. That potential, with D3's dispersion, laid the sheet on the film and set the stack's height. Then r²SCAN+rVV10 relaxed its atoms for up to about eight steps at Γ, and r²SCAN at one other k-point lined up the sheet and the film's middle by the potentials at their atoms. The insulator's edges are medians over 6 cells of the glass alone, which PET-MAD quenched and r²SCAN relaxed. They are from PBE0 with 1/ε∞ of exact exchange, in one snapshot of PET-MAD's zero-point and 300 K vibrations. The sheet is cut from the 2H crystal, as r²SCAN+rVV10 relaxes that. Its edges are the free sheet's in HSE06, each moved as spin–orbit coupling moves r²SCAN's. The code is our DFT code, but for the crystal, the spin–orbit shifts and the glass's ε∞, which are VASP's.", "check_against_measurements": {"summary": "This method failed its check, against 20 barriers for holes by photoemission on MoS₂ and WS₂ of one or more layers. A change of insulator was 1.31 eV off (root mean square), where 0.5 was allowed and predicting no change gives 1.28. The values were 1.0 eV off, and the worst, one each of TiO₂ and ZnO, 2.5 eV. Three changes of channel on silica were 0.95 eV off, against 0.57. Six conduction edges by internal photoemission were from 0.4 eV too low to 1.4 eV too high. These figures are from before hydrogen was tethered to the anions in the melt. The channel's gap, which the barrier for electrons subtracts, is unchecked, as are the density, the permittivity and the bonds.", "properties": {}}, "caveats": ["The barriers rest on the dipoles of the film's faces, which the potential and the assumed amount of hydrogen set, and the standard errors leave that out. The potential feels no long-range field, and nothing keeps a film unpolarised. So a stack's barriers are for the film's middle, between faces whose own can differ by 2 eV. An insulator that is grown on a sheet may meet it quite differently, and its screening of the sheet's gap isn't included.", "A stack has a gap if r²SCAN gives it over 0.3 eV at its one k-point. The others are averaged in, and the mean is unsound if they are the majority.", "By our own rule, a cell is partly crystallised if its cations' strongest Bragg peak is over half a perfect crystal's. Glassy ones have 0.15 to 0.4 of it, and some lie between.", "The hybrid's gaps of these glasses can miss those of real films by about 2 eV either way. Silica's is 9.9 eV against a measured 8.9 (Afanas'ev and Stesmans, 2000).", "The quick quench leaves defects in some films, such as molecules of water, or silicon with under four anions."], "against_photoemission": "In this design's mean, the barrier for holes is 0.54 eV above one group's measured value.", "this_stack": {"electron_barrier_ev": 2.092, "hole_barrier_ev": 3.068, "r2scan_gap_at_one_k_point_ev": 2.437}, "mean_of_all_stacks": {"electron_barrier_ev": 1.828, "hole_barrier_ev": 3.332, "percent_with_a_gap": 100.0}, "partly_crystallised": false, "strongest_bragg_peak_of_the_cations": 0.215, "closest_pair_across_without_hydrogen": {"atoms": "S–O", "angstrom": 2.75}, "hydrogens_on_no_anion": 0, "quench_ps": 14.4, "structure_from_learned_potential": {"lattice_angstrom": [[10.97, 0.0, 0.0], [-5.485, 9.5, 0.0], [0.0, 0.0, 24.715]], "sites_fractional": [["W", 0.188, 0.6462, 0.0597], ["S", 0.8552, 0.3131, 0.9961], ["S", 0.8545, 0.3109, 0.1229], ["W", 0.3553, 0.98, 0.0592], ["S", 0.0213, 0.6458, 0.9966], ["S", 0.0223, 0.6479, 0.1233], ["W", 0.1883, 0.1467, 0.0592], ["S", 0.8542, 0.8112, 0.9959], ["S", 0.8545, 0.8133, 0.1219], ["W", 0.3551, 0.4798, 0.0591], ["S", 0.0226, 0.147, 0.9958], ["S", 0.0213, 0.146, 0.1224], ["W", 0.5219, 0.8128, 0.0589], ["S", 0.1886, 0.4802, 0.9961], ["S", 0.1889, 0.4797, 0.1224], ["W", 0.5217, 0.3119, 0.0593], ["S", 0.1888, 0.9802, 0.9959], ["S", 0.1887, 0.9807, 0.1223], ["W", 0.6881, 0.6452, 0.0593], ["S", 0.3559, 0.3136, 0.9961], ["S", 0.3557, 0.314, 0.1224], ["W", 0.8552, 0.98, 0.0586], ["S", 0.5218, 0.646, 0.9961], ["S", 0.5217, 0.6465, 0.1221], ["W", 0.6882, 0.1455, 0.0589], ["S", 0.3543, 0.8124, 0.996], ["S", 0.3559, 0.8134, 0.1223], ["W", 0.8568, 0.479, 0.0604], ["S", 0.5218, 0.1464, 0.9957], ["S", 0.522, 0.1463, 0.1224], ["W", 0.0221, 0.8132, 0.0593], ["S", 0.6916, 0.4784, 0.9979], ["S", 0.688, 0.4779, 0.1222], ["W", 0.0215, 0.3126, 0.0593], ["S", 0.6879, 0.9788, 0.9951], ["S", 0.6884, 0.979, 0.122], ["O", 0.0048, 0.6162, 0.608], ["Al", 0.456, 0.5322, 0.4751], ["Al", 0.9011, 0.0386, 0.4608], ["O", 0.1147, 0.9051, 0.8496], ["O", 0.7071, 0.2789, 0.7504], ["O", 0.7552, 0.1701, 0.5566], ["O", 0.4913, 0.9617, 0.7515], ["Al", 0.4468, 0.2701, 0.3855], ["Al", 0.9504, 0.9885, 0.3281], ["Al", 0.6368, 0.2205, 0.5894], ["Al", 0.5844, 0.9912, 0.6882], ["O", 0.5521, 0.8757, 0.5426], ["Al", 0.9391, 0.2348, 0.5595], ["O", 0.1848, 0.8739, 0.6871], ["O", 0.008, 0.1224, 0.5844], ["O", 0.6648, 0.6005, 0.2252], ["Al", 0.2305, 0.8248, 0.8389], ["Al", 0.122, 0.5505, 0.617], ["Al", 0.6419, 0.5852, 0.8452], ["O", 0.29, 0.3754, 0.6001], ["O", 0.1806, 0.6113, 0.6848], ["O", 0.7191, 0.0106, 0.4563], ["O", 0.1189, 0.3207, 0.3889], ["O", 0.2781, 0.1544, 0.5445], ["Al", 0.9379, 0.7264, 0.3374], ["Al", 0.6963, 0.4725, 0.4999], ["O", 0.2293, 0.817, 0.5556], ["O", 0.4454, 0.8583, 0.6507], ["Al", 0.4737, 0.7791, 0.3054], ["Al", 0.7068, 0.2743, 0.4151], ["O", 0.5828, 0.1452, 0.4615], ["Al", 0.3276, 0.9693, 0.7404], ["O", 0.0229, 0.3806, 0.5978], ["O", 0.8176, 0.2192, 0.3835], ["O", 0.5042, 0.8663, 0.2458], ["O", 0.0454, 0.6953, 0.2853], ["Al", 0.9095, 0.9388, 0.577], ["Al", 0.1085, 0.5968, 0.3271], ["O", 0.9437, 0.2239, 0.7504], ["Al", 0.7239, 0.024, 0.3823], ["Al", 0.5041, 0.5462, 0.7328], ["O", 0.4047, 0.2554, 0.4551], ["O", 0.585, 0.4991, 0.9061], ["O", 0.8799, 0.8364, 0.2871], ["O", 0.8098, 0.0643, 0.3084], ["O", 0.75, 0.7774, 0.8689], ["O", 0.7437, 0.6243, 0.3468], ["Al", 0.9898, 0.2785, 0.8291], ["O", 0.8028, 0.4363, 0.4544], ["Al", 0.7825, 0.5927, 0.7364], ["O", 0.9255, 0.5198, 0.7186], ["O", 0.6391, 0.9401, 0.8223], ["O", 0.2217, 0.7867, 0.7702], ["O", 0.7404, 0.5174, 0.8118], ["O", 0.9618, 0.7401, 0.7558], ["O", 0.4144, 0.4054, 0.3592], ["O", 0.1226, 0.6362, 0.8641], ["Al", 0.7971, 0.9595, 0.8455], ["Al", 0.6013, 0.2863, 0.6965], ["Al", 0.2875, 0.2028, 0.7193], ["O", 0.3251, 0.3673, 0.7424], ["O", 0.8288, 0.8979, 0.5127], ["Al", 0.6263, 0.0452, 0.5071], ["O", 0.608, 0.1408, 0.6566], ["O", 0.5891, 0.3146, 0.5371], ["O", 0.1974, 0.1257, 0.6585], ["O", 0.7189, 0.9538, 0.7001], ["O", 0.3093, 0.2561, 0.8526], ["Al", 0.5309, 0.0322, 0.8326], ["O", 0.5209, 0.6137, 0.5393], ["O", 0.9384, 0.9447, 0.6869], ["O", 0.8992, 0.9614, 0.7898], ["Al", 0.0304, 0.7366, 0.5557], ["O", 0.398, 0.8389, 0.8518], ["Al", 0.654, 0.796, 0.544], ["Al", 0.2502, 0.0893, 0.8342], ["O", 0.3632, 0.0265, 0.8178], ["O", 0.3076, 0.6406, 0.596], ["Al", 0.7516, 0.7916, 0.6778], ["O", 0.0379, 0.8974, 0.3658], ["O", 0.3008, 0.6895, 0.3402], ["O", 0.6041, 0.523, 0.4516], ["O", 0.5573, 0.6784, 0.3148], ["O", 0.0423, 0.7264, 0.4834], ["O", 0.6873, 0.6975, 0.7412], ["O", 0.3503, 0.7832, 0.4607], ["O", 0.0332, 0.4249, 0.308], ["Al", 0.7086, 0.6919, 0.2842], ["O", 0.6025, 0.2902, 0.3675], ["Al", 0.9795, 0.5697, 0.4438], ["Al", 0.2456, 0.2189, 0.4856], ["O", 0.9806, 0.2221, 0.4904], ["O", 0.5476, 0.8933, 0.3638], ["Al", 0.226, 0.2758, 0.3498], ["O", 0.7032, 0.3761, 0.6328], ["Al", 0.0881, 0.6924, 0.7201], ["Al", 0.1991, 0.2006, 0.5963], ["Al", 0.3668, 0.6826, 0.6782], ["Al", 0.1667, 0.0068, 0.4111], ["O", 0.8131, 0.665, 0.6644], ["O", 0.6256, 0.1995, 0.8572], ["Al", 0.4001, 0.8574, 0.5798], ["Al", 0.8919, 0.3579, 0.7448], ["O", 0.9054, 0.1286, 0.868], ["O", 0.1732, 0.0607, 0.7658], ["O", 0.5991, 0.4434, 0.7182], ["Al", 0.2326, 0.8254, 0.484], ["Al", 0.5703, 0.5769, 0.3756], ["O", 0.2759, 0.3952, 0.4818], ["Al", 0.9692, 0.2621, 0.3375], ["O", 0.0943, 0.5149, 0.46], ["Al", 0.7254, 0.3471, 0.8194], ["O", 0.4767, 0.6413, 0.4194], ["O", 0.9075, 0.3842, 0.8188], ["Al", 0.8861, 0.0457, 0.73], ["O", 0.4229, 0.6779, 0.7453], ["Al", 0.3128, 0.393, 0.8153], ["O", 0.2725, 0.1446, 0.3652], ["O", 0.7421, 0.8316, 0.6072], ["O", 0.4817, 0.0528, 0.5554], ["O", 0.4863, 0.5428, 0.811], ["Al", 0.1119, 0.3725, 0.4551], ["Al", 0.0166, 0.8968, 0.7882], ["O", 0.8127, 0.6012, 0.5482], ["Al", 0.4758, 0.8072, 0.7925], ["Al", 0.8181, 0.5507, 0.617], ["Al", 0.0851, 0.9391, 0.659], ["O", 0.0081, 0.6313, 0.377], ["Al", 0.4036, 0.5468, 0.5965], ["O", 0.418, 0.1549, 0.717], ["O", 0.0272, 0.8797, 0.5911], ["O", 0.0713, 0.1704, 0.3107], ["Al", 0.4091, 0.7532, 0.4032], ["Al", 0.4431, 0.1531, 0.5035], ["O", 0.4807, 0.6072, 0.6609], ["O", 0.8685, 0.9908, 0.3904], ["O", 0.0915, 0.0823, 0.455], ["O", 0.2784, 0.9882, 0.4571], ["O", 0.166, 0.4057, 0.8326], ["H", 0.7587, 0.0549, 0.2754], ["H", 0.4633, 0.8334, 0.2111], ["H", 0.7372, 0.6186, 0.1998], ["H", 0.0489, 0.7115, 0.2471], ["H", 0.7719, 0.7731, 0.907], ["H", 0.5023, 0.407, 0.9044], ["H", 0.1654, 0.5764, 0.8567], ["H", 0.0266, 0.5748, 0.8507]]}, "structure_after_r2scan": {"lattice_angstrom": [[10.97, 0.0, 0.0], [-5.485, 9.5, 0.0], [0.0, 0.0, 24.715]], "sites_fractional": [["W", 0.221, 0.6409, 0.0579], ["S", 0.8883, 0.3087, 0.9942], ["S", 0.8881, 0.3066, 0.1215], ["W", 0.3881, 0.9752, 0.0578], ["S", 0.0541, 0.6408, 0.9948], ["S", 0.0554, 0.6423, 0.1219], ["W", 0.221, 0.1413, 0.058], ["S", 0.8871, 0.8072, 0.9944], ["S", 0.8876, 0.8081, 0.1212], ["W", 0.3882, 0.4751, 0.0577], ["S", 0.0551, 0.1413, 0.994], ["S", 0.0543, 0.1411, 0.1213], ["W", 0.5547, 0.8081, 0.0578], ["S", 0.2212, 0.4748, 0.9941], ["S", 0.2212, 0.4742, 0.1212], ["W", 0.5548, 0.3077, 0.0579], ["S", 0.2216, 0.9749, 0.9942], ["S", 0.2211, 0.9747, 0.1214], ["W", 0.7203, 0.6406, 0.0581], ["S", 0.3878, 0.3075, 0.9948], ["S", 0.3881, 0.3084, 0.1214], ["W", 0.888, 0.9751, 0.0576], ["S", 0.5546, 0.6423, 0.9946], ["S", 0.5538, 0.6417, 0.1214], ["W", 0.7213, 0.1415, 0.0575], ["S", 0.3876, 0.8079, 0.9944], ["S", 0.3877, 0.808, 0.1209], ["W", 0.8889, 0.4744, 0.0587], ["S", 0.5544, 0.1414, 0.9941], ["S", 0.555, 0.1411, 0.1214], ["W", 0.0547, 0.808, 0.0578], ["S", 0.7238, 0.4743, 0.9954], ["S", 0.7215, 0.474, 0.1213], ["W", 0.0547, 0.3075, 0.0576], ["S", 0.721, 0.9745, 0.9939], ["S", 0.7217, 0.9751, 0.1212], ["O", 0.9962, 0.6187, 0.6085], ["Al", 0.4473, 0.5341, 0.4755], ["Al", 0.8933, 0.0405, 0.461], ["O", 0.1066, 0.9068, 0.8499], ["O", 0.6992, 0.2811, 0.7509], ["O", 0.7471, 0.1726, 0.5567], ["O", 0.4839, 0.9636, 0.7525], ["Al", 0.4382, 0.2709, 0.3854], ["Al", 0.9384, 0.9894, 0.3274], ["Al", 0.6278, 0.2221, 0.5898], ["Al", 0.5763, 0.9933, 0.6888], ["O", 0.5446, 0.8782, 0.5433], ["Al", 0.9311, 0.2376, 0.5595], ["O", 0.1778, 0.8767, 0.687], ["O", 0.0007, 0.1256, 0.5843], ["O", 0.6557, 0.5818, 0.2284], ["Al", 0.2215, 0.8255, 0.8392], ["Al", 0.1136, 0.5534, 0.6176], ["Al", 0.6359, 0.585, 0.8463], ["O", 0.2842, 0.3776, 0.6006], ["O", 0.1728, 0.614, 0.6852], ["O", 0.7111, 0.0123, 0.4566], ["O", 0.1108, 0.3226, 0.3889], ["O", 0.2705, 0.1565, 0.5446], ["Al", 0.9285, 0.7283, 0.3378], ["Al", 0.6877, 0.4746, 0.5002], ["O", 0.2211, 0.8188, 0.5559], ["O", 0.4372, 0.86, 0.6514], ["Al", 0.4669, 0.7808, 0.3057], ["Al", 0.6986, 0.2761, 0.4152], ["O", 0.5745, 0.1468, 0.4615], ["Al", 0.3197, 0.9711, 0.7407], ["O", 0.0161, 0.3841, 0.5973], ["O", 0.8097, 0.221, 0.3836], ["O", 0.5041, 0.8728, 0.2472], ["O", 0.0349, 0.6965, 0.2855], ["Al", 0.9015, 0.9417, 0.5779], ["Al", 0.0998, 0.5996, 0.3271], ["O", 0.9355, 0.2258, 0.751], ["Al", 0.716, 0.0255, 0.3826], ["Al", 0.4964, 0.5487, 0.7334], ["O", 0.3966, 0.2573, 0.4551], ["O", 0.5835, 0.4878, 0.9054], ["O", 0.8678, 0.8359, 0.2868], ["O", 0.8002, 0.0639, 0.3086], ["O", 0.7434, 0.7773, 0.8695], ["O", 0.7348, 0.6253, 0.3478], ["Al", 0.982, 0.2804, 0.8298], ["O", 0.794, 0.438, 0.4547], ["Al", 0.7745, 0.5948, 0.7364], ["O", 0.9178, 0.522, 0.7192], ["O", 0.6316, 0.9412, 0.8233], ["O", 0.2129, 0.7898, 0.7704], ["O", 0.7348, 0.5205, 0.8111], ["O", 0.954, 0.7437, 0.7551], ["O", 0.4054, 0.4061, 0.3591], ["O", 0.1139, 0.6356, 0.8631], ["Al", 0.7898, 0.961, 0.8462], ["Al", 0.5929, 0.2882, 0.6969], ["Al", 0.2792, 0.2055, 0.7198], ["O", 0.3178, 0.3705, 0.7432], ["O", 0.8219, 0.901, 0.5133], ["Al", 0.6178, 0.0469, 0.5073], ["O", 0.5984, 0.1421, 0.657], ["O", 0.5811, 0.3168, 0.5373], ["O", 0.19, 0.1285, 0.6589], ["O", 0.7105, 0.9556, 0.7008], ["O", 0.3014, 0.2586, 0.8533], ["Al", 0.5228, 0.0339, 0.8319], ["O", 0.5124, 0.6164, 0.5397], ["O", 0.9303, 0.9479, 0.6868], ["O", 0.8909, 0.9629, 0.7902], ["Al", 0.0218, 0.739, 0.5562], ["O", 0.3891, 0.8402, 0.8519], ["Al", 0.6466, 0.7984, 0.5443], ["Al", 0.2425, 0.0914, 0.8347], ["O", 0.3551, 0.0288, 0.8181], ["O", 0.2992, 0.6427, 0.5964], ["Al", 0.7435, 0.7936, 0.6781], ["O", 0.0282, 0.8991, 0.3654], ["O", 0.2925, 0.6929, 0.3401], ["O", 0.5954, 0.5251, 0.452], ["O", 0.5478, 0.6771, 0.3137], ["O", 0.0339, 0.7278, 0.4839], ["O", 0.679, 0.6997, 0.7413], ["O", 0.3437, 0.7878, 0.4609], ["O", 0.025, 0.4276, 0.3078], ["Al", 0.6988, 0.6871, 0.2838], ["O", 0.5944, 0.2915, 0.3676], ["Al", 0.9706, 0.5717, 0.444], ["Al", 0.2375, 0.2206, 0.4857], ["O", 0.9719, 0.2245, 0.4903], ["O", 0.5403, 0.8933, 0.3643], ["Al", 0.2171, 0.2767, 0.3497], ["O", 0.6947, 0.3781, 0.6331], ["Al", 0.0798, 0.6949, 0.7205], ["Al", 0.192, 0.2029, 0.5966], ["Al", 0.3586, 0.6845, 0.679], ["Al", 0.1569, 0.0077, 0.4109], ["O", 0.8035, 0.6664, 0.6644], ["O", 0.6174, 0.2006, 0.8575], ["Al", 0.3918, 0.8588, 0.5803], ["Al", 0.8839, 0.36, 0.7455], ["O", 0.8994, 0.1302, 0.8688], ["O", 0.165, 0.0634, 0.7664], ["O", 0.5907, 0.4454, 0.7186], ["Al", 0.2244, 0.8281, 0.4843], ["Al", 0.5607, 0.5775, 0.3757], ["O", 0.2671, 0.3968, 0.4819], ["Al", 0.9617, 0.2648, 0.3377], ["O", 0.0863, 0.5171, 0.459], ["Al", 0.7173, 0.3492, 0.8202], ["O", 0.4665, 0.6416, 0.4192], ["O", 0.8992, 0.3855, 0.8194], ["Al", 0.8781, 0.0475, 0.7305], ["O", 0.4135, 0.6786, 0.7463], ["Al", 0.3055, 0.3962, 0.8162], ["O", 0.2638, 0.1457, 0.3651], ["O", 0.7335, 0.8339, 0.6077], ["O", 0.4732, 0.0548, 0.5555], ["O", 0.48, 0.545, 0.8127], ["Al", 0.1035, 0.3744, 0.4551], ["Al", 0.0084, 0.8986, 0.7887], ["O", 0.8041, 0.6031, 0.5483], ["Al", 0.4688, 0.8073, 0.7939], ["Al", 0.8091, 0.5526, 0.6171], ["Al", 0.0779, 0.9421, 0.6595], ["O", 0.999, 0.6329, 0.3771], ["Al", 0.3952, 0.5493, 0.5969], ["O", 0.4095, 0.1571, 0.7176], ["O", 0.0191, 0.8823, 0.5917], ["O", 0.0619, 0.172, 0.3108], ["Al", 0.4, 0.7547, 0.4035], ["Al", 0.4357, 0.1562, 0.5036], ["O", 0.4718, 0.6091, 0.6615], ["O", 0.8611, 0.9934, 0.3906], ["O", 0.0834, 0.0843, 0.4549], ["O", 0.2689, 0.99, 0.4569], ["O", 0.1582, 0.4089, 0.8329], ["H", 0.7481, 0.0519, 0.2756], ["H", 0.4645, 0.8424, 0.2118], ["H", 0.7176, 0.5536, 0.2126], ["H", 0.0478, 0.7251, 0.2483], ["H", 0.7771, 0.775, 0.9057], ["H", 0.4976, 0.3988, 0.9007], ["H", 0.1567, 0.5753, 0.8563], ["H", 0.0174, 0.5733, 0.8502]]}, "definitions": "The barrier for holes is the channel's valence edge less the insulator's, and that for electrons is the insulator's conduction edge less the channel's. By our own rule, the glass's valence edge passes over one filled level for every 20 anions, which in oxides usually puts it 0.2 to 0.7 eV under the highest, and with nitrogen can put it further. Its conduction edge passes over up to as many empty levels that are spread over fewer than ten atoms.", "run_times": ["r²SCAN and HSE06 on the channel in our DFT code, 2 runs (3 to 12 atoms): 22 to 28 s each on 16 vCPUs (AMD EPYC, Intel Xeon).", "melt, quench and vibrations of the glass with PET-MAD, 6 runs (125 atoms): 1,840 to 2,189 s each on 4 vCPUs (Intel Xeon).", "r²SCAN relaxation of the glass in our DFT code, 6 runs (125 atoms): 111 to 282 s each on 16 vCPUs (AMD EPYC, Intel Xeon).", "levels of the glass in our DFT code, once with HSE06 and twice with dielectric-dependent PBE0, 6 runs (125 atoms): 141 to 354 s each on 16 vCPUs (AMD EPYC, Intel Xeon).", "melt and quench of the film with PET-MAD, 16 runs (147 atoms): 1,291 to 2,036 s each on 4 vCPUs (AMD EPYC, Intel Xeon).", "relaxation of the sheet on the film with PET-MAD and D3, 16 runs (183 atoms): 324 to 704 s each on 4 vCPUs (AMD EPYC, Intel Xeon).", "r²SCAN+rVV10 relaxation of the stack in our DFT code, 16 runs (183 atoms): 49 to 103 s each on 16 vCPUs (AMD EPYC, Intel Xeon)."]}